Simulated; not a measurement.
{"formula": "NaTlPbCl6", "space_group": "P-31c", "property": "band gap", "method": {"name": "HSE06, without phonons or spin–orbit coupling, but for the values that name the coupling", "program": "dft", "known_error": "In our tests on 150 semiconductors to which it gave 1 to 4 eV, HSE06 missed the measured gap by 0.3 eV on average, and was up to about 1 eV too narrow in ionic ones."}, "notes": ["HSE06's band edges were sought on its k-mesh, at points where the ground state's bands lie at or near their edges, and where its own levels pointed to a narrower gap. So a place that symmetry doesn't fix is usually taken from those bands, and is only rough.", "The change that spin–orbit coupling makes to the gap is from HSE06 made self-consistent with it.", "Coordinates of k are in the reciprocal axes of the conventional cell."], "values": {"band_gap_eV": 3.08, "gap_type": "indirect", "valence_top_at": "near k = (0.33, 0, 0)", "conduction_bottom_at": "Γ", "least_direct_gap_eV": 3.15, "least_direct_gap_at": "Γ", "band_gap_with_spin_orbit_eV": 3.07, "least_direct_gap_with_spin_orbit_eV": 3.14}, "structure": {"cell": {"a": 7.007, "c": 11.793}, "sites": [["Na", "2b", 0, 0, 0], ["Tl", "2c", "1/3", "2/3", 0.25], ["Pb", "2d", "2/3", "1/3", 0.25], ["Cl", "12i", 0.0313, 0.3596, 0.1229]], "relaxed_in": "r²SCAN+rVV10", "starting_structure": "a calculated one from the Alexandria database"}, "ground_state": {"method": "r²SCAN+rVV10", "program": "dft", "energy_above_hull_meV_per_atom": 32, "band_gap_eV": 2.4, "band_gap_with_spin_orbit_eV": 2.39, "magnetic_order": "none"}, "run_times": {"this_property": ["HSE06 single point with band energies, 2 runs (18 atoms): 28 s (32 k-points, bands at 3 k-points) and 32 s (12 k-points, bands at 2 k-points) on 16 vCPUs (Intel Xeon).", "HSE06+SOC single point with band energies (18 atoms, 12 k-points, bands at 2 k-points): 1.8 min on 32 vCPUs (Intel Xeon).", "Together these used 73 vCPU-minutes."]}}